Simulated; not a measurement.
{"formula": "La2Ta3O8S2", "space_group": "Pnnm", "property": "spin–orbit splittings at the band edges", "method": {"name": "r²SCAN with spin–orbit coupling", "program": "dft", "known_error": "In our tests on 11 semiconductors with no atom heavier than tellurium, r²SCAN's split-off energies were typically 5% under the measured ones (in Carrier and Wei, arXiv:cond-mat/0403409), while its gaps are usually too narrow, and its spin splittings have had only one test against measurement (Sakano et al., arXiv:1205.3005)."}, "notes": ["The bands, and so the gap, were made self-consistent with spin–orbit coupling, with no atom moved.", "The crystal has an inversion, which with time reversal keeps every level twofold, so no band's spins are split.", "Coordinates of k are in the reciprocal axes of the conventional cell.", "The remaining notes are on the crystal's structure and ground state.", "The gap in r²SCAN is typically 20 to 30% too narrow, by our tests."], "values": {"r²SCAN_gap_without_the_coupling_eV": 1.17, "r²SCAN_gap_with_the_coupling_eV": 1.15, "valence_top_at": "Γ", "conduction_bottom_at": "near k = (0.46, 0, 0)", "valence_spin_splitting_meV": 0, "valence_spin_splitting_coefficient_α_eV_Å": 0, "conduction_spin_splitting_meV": 0, "conduction_spin_splitting_coefficient_α_eV_Å": 0}, "structure": {"cell": {"a": 9.893, "b": 11.83, "c": 7.657}, "sites": [["La", "4g", 0.2055, 0.3353, 0], ["La", "4g", 0.2713, 0.8449, 0], ["Ta", "4e", 0, 0, 0.287], ["Ta", "8h", 0.1365, 0.5809, 0.2502], ["O", "4g", 0.1332, 0.554, 0], ["O", "4g", 0.3493, 0.0498, 0], ["O", "8h", 0.0558, 0.3976, 0.2559], ["O", "8h", 0.1969, 0.9756, 0.2656], ["O", "8h", 0.2129, 0.7226, 0.25], ["S", "4g", 0.0195, 0.1327, 0], ["S", "4g", 0.4822, 0.6536, 0]], "relaxed_in": "r²SCAN", "starting_structure": "a calculated one from the Materials Project"}, "ground_state": {"method": "r²SCAN", "program": "dft", "energy_above_hull_meV_per_atom": 0, "magnetic_order": "none"}, "notes_on_the_results": {"notes": ["Without the coupling, neither edge is a threefold level that lies clear of the other bands, so no split-off energy is given."]}, "run_times": {"this_property": ["r²SCAN+SOC single point with band energies (60 atoms, 12 k-points, with a search for the band edges over many further k-points): 2.0 min on 16 vCPUs (AMD EPYC)."]}}